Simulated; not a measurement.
{"formula": "Bi4Se3", "space_group": "R-3m", "property": "vacancy", "of": {"defect": "Se vacancy", "charge": 0}, "method": {"name": "r²SCAN+rVV10 supercell, relaxed in a fixed cell", "program": "dft", "known_error": "In 25 pure metals the vacancy's energy was 0.3 eV from the measured one on average and up to 1.1 eV off; no alloy or metallic compound was checked, and of magnetic compounds only two oxides, whose O vacancies were 0.3 and 0.9 eV too high."}, "notes": ["An element's sites are numbered in the order in which the structure lists them.", "The values leave out spin–orbit coupling."], "caution": "The crystal's structure or ground state is in some doubt; see the notes after the results.", "values": {"formation_energy_with_its_atom_put_in_its_element_eV": null, "element_as": null, "change_of_net_moment_muB": null}, "structure": {"cell": {"a": 4.269, "c": 40.779}, "sites": [["Bi", "6c", 0, 0, 0.1456], ["Bi", "6c", 0, 0, 0.2879], ["Se", "3a", 0, 0, 0], ["Se", "6c", 0, 0, 0.4156]], "relaxed_in": "r²SCAN+rVV10", "starting_structure": "a measured one from the Crystallography Open Database"}, "ground_state": {"method": "r²SCAN+rVV10", "program": "dft", "energy_above_hull_meV_per_atom": 5, "magnetic_order": "none"}, "notes_on_the_results": {"notes": ["Its energy isn't settled. The electrons or holes that it frees crowd the bands of so small a supercell, which can make its energy far too high. In a supercell of 49 atoms that repeats every 11.3 Å, the calculation gave 1.90 eV for the vacancy on Se2, against trigonal Se (space group P3_121). A lone vacancy's energy in this crystal may be very different, so nothing here counts as a value. A learned potential (PET-OMat) gave DFT its first guess.", "The remaining notes are on the crystal's structure and ground state.", "The ground state's bands, in r²SCAN+rVV10, touch or overlap only slightly, and that functional can close a real gap."]}, "run_times": {"this_property": ["The learned potential PET-OMat, relaxations of a supercell with a vacancy (48 atoms, 2 defect positions): 25 s on 16 vCPUs (Intel Xeon).", "r²SCAN+rVV10 relaxation in a fixed cell, 4 runs (18 k-points): from 55 s to 1.9 min (both of those: 48 atoms, 6 steps) on 16 vCPUs (AMD EPYC), summing to 6.3 min.", "r²SCAN+rVV10 single point, 4 runs: from 28 s (48 atoms, 18 k-points) to 4.5 min (48 atoms, 100 k-points) on 16 vCPUs (AMD EPYC), summing to 6.5 min.", "r²SCAN+rVV10 single point (7 atoms, 126 k-points): 24 s on 4 vCPUs (AMD EPYC).", "Together these used 3.6 vCPU-hours.", "Its runs, timed or not, include those on the perfect crystal, but not any shared ones behind its element's energy."]}}